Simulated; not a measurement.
{"formula": "Bi2Te3", "space_group": "R-3m", "property": "relaxed structure and ground state", "method": {"name": "PBE+D3", "program": "dft", "in_general": "The crystal is relaxed with density functional theory in a plane-wave PAW code, using PBE+D3, with spin. That is PBE, a GGA functional, with the D3(BJ) correction for dispersion forces. DFT starts from a learned potential's guess (PET-MAD or PET-OMat) where that lies near the starting structure, and from the starting structure too where the guess goes far. A few collinear magnetic orders are tried wherever a moment survives, and the relaxation keeps the starting symmetry unless such an order lowers it. All this is at 0 K, for perfectly ordered crystals, without zero-point energy, spin–orbit coupling or a Hubbard U.", "caveats": ["Spin–orbit coupling, which is left out, may narrow or close this gap. In our tests on 266 insulators with bismuth, pooled over methods from PBE and r²SCAN to hybrids and G₀W₀, it took 0.45 eV off the gap in the median, and up to 1.7."]}, "structure": {"cell": {"a": 4.383, "c": 30.388}, "sites": [["Bi", "6c", 0, 0, 0.4], ["Te", "3a", 0, 0, 0], ["Te", "6c", 0, 0, 0.2097]], "relaxed_in": "PBE+D3", "starting_structure": "a measured one from the Crystallography Open Database", "before_relaxation": {"space_group": "R-3m", "cell": {"a": 4.395, "c": 30.44}, "sites": [["Bi", "6c", 0, 0, 0.4005], ["Te", "3a", 0, 0, 0], ["Te", "6c", 0, 0, 0.2097]]}}, "values": {"volume_Å3_per_atom": 33.71, "density_g_per_cm3": 7.89, "formation_energy_eV_per_atom": -0.231, "band_gap_eV": 0.27, "least_direct_gap_eV": 0.27, "magnetic_order": "none"}, "measured": ["Measured at an unlisted temperature: a = 4.395 Å and c = 30.440 Å (Feutelais et al., Materials Research Bulletin, 1993; COD 9012064). The relaxed volume is 0.7% smaller. In the measured cell, the relaxed fractional coordinates put every atom within 0.02 Å of its measured place."], "notes_on_the_results": {"notes": ["Relaxed Bi₂Te₃: space group R-3m, 5 atoms in the primitive cell, 33.71 Å³ per atom, 7.89 g/cm³", "Neighbours: Bi has 6 Te (3 at 3.07 and 3 at 3.24 Å) [BiTe₆ octahedron, angles 85 to 92°]. Te1 has 6 Bi at 3.24 Å. Te2 has 3 Bi at 3.07 Å.", "The strongest bonds, judged by their lengths, form layers, and the shortest contact between those is Te–Te at 3.64 Å.", "DFT ends in this structure both from the starting structure and from a learned potential's guess.", "Formation energy: −0.231 eV per atom, from rhombohedral Bi (space group R-3m) and trigonal Te (space group P3_121).", "Magnetism: no moments survive from a start with parallel spins.", "Band gap (PBE+D3): 0.27 eV, direct, at Γ. Spin–orbit coupling, which is left out, may narrow or close this gap. In our tests on 266 insulators with bismuth, pooled over methods from PBE and r²SCAN to hybrids and G₀W₀, it took 0.45 eV off the gap in the median, and up to 1.7."]}, "run_times": {"this_calculation": ["PBE+D3 single point, 4 runs (5 atoms): from 2 s (100 k-points, light settings) to 4 s (64 k-points, spin-polarised) on 4 vCPUs, summing to 13 s.", "PBE+D3 relaxation, 5 runs (5 atoms): from 10 s (64 k-points, 4 steps) to 98 s (338 k-points, 7 steps) on 4 vCPUs, summing to 3.2 min.", "PBE+D3 single point with band energies, 3 runs (5 atoms, 144 k-points): from 2 s (bands at 3 k-points) to 12 s (bands at 30 k-points) on 4 vCPUs (Intel Xeon), summing to 21 s.", "s-dftd3, D3 dispersion energies at several volumes (5 atoms): 1 s on 4 vCPUs (AMD EPYC).", "Together these used 15 vCPU-minutes."]}}